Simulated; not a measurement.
{"formula": "CaSi23", "space_group": "Pm-3n", "property": "plasma frequency and Fermi velocity", "method": {"name": "r²SCAN", "program": "The DFT code and BoltzTraP2 26.3.1", "known_error": "In our tests on 28 metals, its plasma frequencies missed the measured ones by 13% in the median and were mostly too high, most of all in the magnets Fe and FeSn, at 1.7 and 2.6 times the measured."}, "notes": ["BoltzTraP2 interpolated the bands from 35 irreducible k-points. The sums over the Fermi surface are at 300 K, without spin–orbit coupling. The plasma frequency is Drude's, unscreened. All electrons are taken to have one mean free path λ, which isn't calculated. Correlations that make electrons heavier are left out."], "structure": {"cell": {"a": 10.188}, "sites": [["Ca", "2a", 0, 0, 0], ["Si", "6c", 0.25, 0, 0.5], ["Si", "16i", 0.1836, 0.1836, 0.1836], ["Si", "24k", 0, 0.3087, 0.1165]], "relaxed_in": "r²SCAN", "starting_structure": "a calculated one from the Alexandria database"}, "values": {"plasma_frequency_eV": 1.74, "rms_fermi_velocity_1e5_m_per_s": 3.23, "resistivity_times_mean_free_path_1e-16_ohm_m2": 53.5}, "ground_state": {"method": "r²SCAN", "program": "dft", "energy_above_hull_meV_per_atom": 115, "magnetic_order": "none"}, "notes_on_the_results": {"notes": ["On their own k-mesh, these sums have 0.25 states per eV and atom at the Fermi level.", "The remaining notes are on the crystal's structure and ground state.", "The ground state's Fermi level lies about 0.3 eV above a gap of about 1.3 eV, with 4 electrons between them for every 48 atoms."]}, "run_times": {"this_property": ["r²SCAN single point with band energies, 5 runs (48 atoms, 54 k-points): from 12 s (bands at 10 k-points) to 2.0 min (bands at 320 k-points) on 16 vCPUs, summing to 4.2 min.", "BoltzTraP2, band interpolation and Boltzmann transport, 3 runs (48 atoms): from 3 s (6 bands, 10 irreducible k-points) to 3 s (8 bands, 35 irreducible k-points) on 4 vCPUs (AMD EPYC), summing to 9 s.", "Together these used 69 vCPU-minutes."]}}